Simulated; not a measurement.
{"formula": "Ca4SnSe5", "space_group": "C2/m", "property": "Seebeck coefficient against doping and temperature", "of": {"carriers": "holes"}, "method": {"name": "Boltzmann equation at a constant relaxation time, on r²SCAN's bands with spin–orbit coupling and without rVV10", "program": "The DFT code and BoltzTraP2 26.3.1", "known_error": "In our only tests with gaps over 1 eV in r²SCAN, on three oxides and TiCoSb, whose gaps reach 2.2 eV, it fell short of all 14 measured coefficients, typically by a third. Our checks add no k-points between the lines that a note describes, so a value can occasionally be off by several times what they show, above all where many bands cross near an edge, as in a supercell."}, "notes": ["Each mass is that of one parabolic band with as many holes and the same conductivity or Seebeck coefficient.", "The values without an axis are for grains of all orientations side by side. In so low a symmetry the axes are the conductivity's principal ones, which are found anew at each doping and temperature.", "While one sign of carrier conducts, the coefficient depends on how the relaxation time changes with energy, and not on its length. The second set of values has scattering in proportion to the density of states, which in doped crystals missed measurements by more, nearly always falling short, and sometimes had the wrong sign.", "The highest power factor is sought among the dopings of 10¹⁷ to 10²¹ per cm³ that give the coefficient the carriers' own sign, and leave the Fermi level within 0.5 eV of the gap.", "Doping only moves the Fermi level in the static crystal's bands, which is crude at 10²¹ per cm³. Phonon drag and polarons are left out, and whether the crystal can be so doped or so heated isn't calculated.", "The remaining notes are on the crystal's structure and ground state.", "The gap in r²SCAN+rVV10 is typically 20 to 30% too narrow, by our tests."], "structure": {"cell": {"a": 13.953, "b": 4.191, "c": 10.306, "beta": 119.58}, "sites": [["Ca", "4i", 0.202, 0, 0.798], ["Ca", "4i", 0.4024, 0, 0.6022], ["Sn", "2a", 0, 0, 0], ["Se", "2c", 0, 0, 0.5], ["Se", "4i", 0.2011, 0, 0.3041], ["Se", "4i", 0.3966, 0, 0.1022]], "relaxed_in": "r²SCAN+rVV10", "starting_structure": "a calculated one from the Alexandria database"}, "values": {"net_doping_per_cm3": [1e+18, 1e+19, 1e+20, 1e+21], "seebeck_coefficient_microvolt_per_K": {"300 K": [610, 412, 221, 74], "600 K": [695, 497, 300, 116], "900 K": [730, 532, 334, 137]}, "seebeck_coefficient_with_scattering_by_density_of_states_microvolt_per_K": {"300 K": [562, 364, 171, 32], "600 K": [649, 451, 256, 94], "900 K": [703, 505, 308, 129]}, "seebeck_coefficient_by_axis_microvolt_per_K": {"best conducting": {"300 K": [597, 399, 205, 108], "600 K": [664, 466, 269, 151], "900 K": [766, 567, 369, 165]}, "second": {"300 K": [596, 398, 208, 43], "600 K": [742, 543, 346, 83], "900 K": [699, 501, 303, 108]}, "third": {"300 K": [659, 461, 267, 71], "600 K": [684, 486, 290, 98], "900 K": [718, 519, 321, 120]}}, "conductivity_over_relaxation_time_1e18_per_ohm_m_s": {"300 K": [0.015, 0.15, 1.4, 11], "600 K": [0.012, 0.12, 1.1, 9.3], "900 K": [0.0094, 0.094, 0.92, 7.9]}, "conductivity_over_relaxation_time_by_axis_1e18_per_ohm_m_s": {"best conducting": {"300 K": [0.021, 0.21, 2.0, 12], "600 K": [0.014, 0.14, 1.3, 12], "900 K": [0.011, 0.11, 1.1, 11]}, "second": {"300 K": [0.013, 0.13, 1.2, 12], "600 K": [0.011, 0.11, 1.1, 9.0], "900 K": [0.0098, 0.098, 0.95, 7.0]}, "third": {"300 K": [0.0096, 0.097, 1.0, 8.6], "600 K": [0.0095, 0.094, 0.91, 7.0], "900 K": [0.0073, 0.073, 0.71, 5.7]}}, "fermi_level_below_the_valence_band_top_eV": {"300 K": [-0.12, -0.06, 0.0, 0.11], "600 K": [-0.3, -0.19, -0.06, 0.09], "900 K": [-0.51, -0.33, -0.15, 0.07]}, "conductivity_mass_in_electron_masses": {"300 K": [1.9, 1.9, 2.0, 2.6], "600 K": [2.4, 2.4, 2.5, 3.0], "900 K": [3.0, 3.0, 3.0, 3.6]}, "seebeck_mass_in_electron_masses": {"300 K": [2.5, 2.5, 2.5, 2.6], "600 K": [2.4, 2.4, 2.4, 2.1], "900 K": [2.1, 2.1, 2.1, 1.8]}, "highest_power_factor_over_relaxation_time_1e10_W_per_m_K2_s": {"300 K": 8.0, "600 K": 15, "900 K": 17}, "doping_at_that_power_factor_per_cm3": {"300 K": 3e+20, "600 K": 5e+20, "900 K": 5e+20}, "seebeck_coefficient_at_that_power_factor_microvolt_per_K": {"300 K": 145, "600 K": 175, "900 K": 190}, "gap_of_these_bands_eV": 2.08}, "ground_state": {"method": "r²SCAN+rVV10", "program": "dft", "energy_above_hull_meV_per_atom": 30, "magnetic_order": "none"}, "notes_on_the_results": {"notes": ["The bands have a gap of 2.08 eV, against a gap of 2.10 eV without spin–orbit coupling.", "Within 0.3 eV of their top, the valence bands have maxima at the zone-boundary point k = (0, 0, 0.5) (one valley). Here k is in the reciprocal axes of the conventional cell. Valleys with a barrier of under 15 meV between them count as one. Where two bands cross, the interpolation can make the crossing look like a valley.", "The sums count the calculated bands' states within 1.2 eV of the band edges, with BoltzTraP2's limit on the Fermi function's argument (fd._FD_XMAX) set to 60. For the second set, our script finds the mean squared velocity at each energy in bins of 0.005 meV, on up to eight randomly shifted k-meshes.", "BoltzTraP2 interpolated the bands from 1,103 k-points that symmetry leaves distinct, and misses further points near the edges by about 1 meV. The crystal's lattice planes lie up to 9.0 Å apart, so each k-point near a band edge was put on a line of 12 across the zone, at right angles to those planes. As a check, the sums were repeated with lines of half as many, and with a Fourier series that is smoother from one line to the next, each time with other random shifts. That changes the given tables of Seebeck coefficients and conductivities by 1% or less, with a coefficient's size taken as at least 86 μV/K and at most 500."]}, "run_times": {"this_property": ["r²SCAN single point, 2 runs (10 atoms): 11 s (36 k-points) and 20 s (144 k-points) on 4 vCPUs (AMD EPYC).", "r²SCAN single point with band energies (10 atoms, 36 k-points, bands at 87 k-points): 11 s on 16 vCPUs (AMD EPYC).", "r²SCAN single point with band energies, 2 runs (10 atoms, 36 k-points): 15 s (bands at 30 k-points) and 18 s (bands at 41 k-points) on 4 vCPUs (AMD EPYC).", "r²SCAN+SOC single point with band energies, 3 runs (10 atoms, 36 k-points): from 13 s (bands at 43 k-points) to 53 s (bands at 202 k-points) on 16 vCPUs (AMD EPYC), summing to 1.9 min.", "r²SCAN+SOC single point with band energies, 3 runs (10 atoms, 36 k-points): from 39 s (bands at 237 k-points) to 86 s (bands at 236 k-points) on 16 vCPUs (Intel Xeon), summing to 2.9 min.", "BoltzTraP2, band interpolation and Boltzmann transport, 3 runs (10 atoms, 8 bands): from 14 s (1,103 irreducible k-points) to 15 s (837 irreducible k-points) on 4 vCPUs (Intel Xeon), summing to 44 s.", "BoltzTraP2, band interpolation and search for valleys (10 atoms, 8 bands, 399 irreducible k-points): 3 s on 4 vCPUs (AMD EPYC).", "Together these used 87 vCPU-minutes."]}}